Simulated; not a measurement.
{"formula": "SnV4O12", "space_group": "C2", "property": "pair of antisites", "of": {"defect": "Sn and V on each other's sites", "charge": 0}, "method": {"name": "r²SCAN supercell, relaxed in a fixed cell", "program": "dft", "known_error": "It wasn't checked against measurement; in our tests larger cells changed it by up to 0.52 eV, and may change it by more where the two atoms aren't neighbours or leave their sites."}, "notes": ["Two nearby atoms of unlike elements, from among Sn and V, were exchanged in a supercell of 68 atoms that repeats every 10.2 Å, and all atoms were relaxed in the fixed cell.", "Only the neutral defect was calculated, though in a crystal with a gap a charged one may cost less.", "An element's sites are numbered in the order in which the structure lists them.", "The values leave out spin–orbit coupling.", "The remaining notes are on the crystal's structure and ground state.", "In our tests on thirteen oxides of pentavalent V, the gap in r²SCAN was from 13% narrower than the measured one to 30% wider, and more often wider."], "structure": {"cell": {"a": 10.219, "b": 8.897, "c": 5.867, "beta": 110}, "sites": [["Sn", "2a", 0, -0.0071, 0], ["V", "4c", 0.1966, 0.3287, 0.9781], ["V", "4c", 0.209, 0.5084, 0.4951], ["O", "4c", 0.1163, -0.0001, 0.3557], ["O", "4c", 0.1297, 0.8295, 0.9466], ["O", "4c", 0.1349, 0.4262, 0.7041], ["O", "4c", 0.1332, 0.1519, 0.9425], ["O", "4c", 0.1496, 0.4215, 0.198], ["O", "4c", 0.1667, 0.6805, 0.4633]], "relaxed_in": "r²SCAN", "starting_structure": "a calculated one from the Materials Project"}, "values": {"energy_to_exchange_two_nearby_atoms_eV": 1.83}, "ground_state": {"method": "r²SCAN", "program": "dft", "energy_above_hull_meV_per_atom": 38, "magnetic_order": "none"}, "notes_on_the_results": {"notes": ["The cheapest pair is Sn–V1 (3.39 Å), whose exchange takes 1.83 eV.", "The mean distance to the atoms that were nearest to each site goes from 2.05 to 1.89 Å with V on Sn's site (6 O, which end at 1.68 to 2.10 Å) and from 1.71 to 1.98 Å with Sn on V1's site (4 O). The distances that shorten by 0.4 Å or more, to under 3.6 Å, are 1 O–Sn from 3.36 to 2.16 Å, 1 Sn–V from 4.07 to 3.46 Å, 1 O–V from 3.36 to 2.81 Å, 1 O–V from 3.89 to 3.48 Å, 1 O–O from 3.27 to 2.86 Å, 1 O–O from 3.39 to 2.88 Å and 1 more, which may include new bonds. In all, 2 O move by 0.7 Å.", "The crystal's gap in r²SCAN is 3.05 eV, and the swap leaves 6.0 empty states in it, about 2.5 eV above the valence band (from 2.2 to 2.7 eV in this cell).", "A learned potential (PET-OMat) finds the crystal itself ready to distort, which may be its own error, so DFT started from the undistorted crystal. Other minima weren't looked for, and one may be lower. Also relaxed: Sn–V1 (3.63 Å), 0.26 eV higher; Sn–V2 (3.41 Å), 0.68 eV higher."]}, "run_times": {"this_property": ["The learned potential PET-OMat, relaxations of a supercell with an antisite pair (68 atoms, 3 defect positions): 1.7 min on 16 vCPUs (AMD EPYC).", "r²SCAN relaxation in a fixed cell, 4 runs (68 atoms, 9 k-points): from 49 s (8 steps) to 1.8 min (18 steps) on 16 vCPUs (AMD EPYC), summing to 5.3 min.", "r²SCAN single point, 7 runs (68 atoms): from 32 s (9 k-points, spin-polarised) to 52 s (3×3×3 k-mesh) on 16 vCPUs (AMD EPYC), summing to 4.4 min.", "r²SCAN single point, 2 runs (17 atoms): 10 s (36 k-points) and 19 s (108 k-points) on 4 vCPUs (AMD EPYC).", "Together these used 3.1 vCPU-hours.", "Its runs, timed or not, include those on the perfect crystal."]}}